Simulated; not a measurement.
{"material": "amorphous SiO₂/largely crystalline HfO₂ with an oxide layer of 50% Al and 50% Ba", "family": "dipole layers between amorphous silica and largely crystalline hafnia", "design": {"dopant": "Ba", "codopant": "Al", "share": 50}, "added_cations_1e14_per_cm2": {"Al": 3.63, "Ba": 3.63}, "method": "Learned potentials made this structure. NEP89 quenched the two films, and PET-MAD relaxed them, and then, with every mass set to 25 u, melted the middle of the stack at 5000 K, held it at 3200 K for 4.5 ps, cooled it to 1400 K in 9 ps and then to 100 K, and relaxed it. r²SCAN at 500 eV (PAW, Γ point, dipole correction) then relaxed it for up to 12 steps, towards 0.12 eV/Å. Atoms tagged 0 stayed where the potentials put them, and those tagged 2 moved as one body. The undoped stacks' and crystalline oxides' values were calculated beforehand in the DFT code, with the same PAW files. A threshold shift is the vacuum step of a blank, which is the same stack with a layer of HfO₂, less this stack's.", "check_against_measurements": "This method missed its check: for six elements, differences between mean shifts were 0.32 V off, where 0.25 was allowed and predicting no change gives 0.44. That supports a large change's direction, and not its size. The other quantities are unchecked. Measured with Al alone, in other stacks: +40 mV for each 10¹⁴/cm² (Suarez-Segovia et al., IEEE Electron Device Letters), and +0.12 V for 0.56 nm of its oxide (Zheng et al., IEEE Transactions on Electron Devices, 2022). No measured shift was compared for Ba.", "limits": "There is no silicon channel, gate metal or fixed charge, and the layer was put at the interface by hand. The potentials have no explicit long-range electrostatics. PET-MAD's energies favour large dipoles more than r²SCAN's do, so it probably exaggerates differences between layers. The slab's free faces can set its gap. The melt's height is fixed by an assumed volume for each oxide, which the added thickness mostly repeats.", "note": "This is one small glass. Its step scatters from glass to glass by 0.6 to 1.2 V, depending on the layer, so only the mean of many is a prediction. A state's shares are as the DFT code divides it among the atoms, and another division would give other shares.", "zero_of_the_shifts": "The blank only adds HfO₂ to HfO₂, which should shift nothing, yet its vacuum step lies 0.26 ± 0.05 V from that of the stack with no layer, for an unknown cause. So the zero of these shifts is unsure by about that much, and those from the blank were mostly more negative than the measured ones.", "threshold_shift_of_all_cells_V": {"mean": -0.695, "standard_error": 0.081, "cells": 128, "mean_from_the_stack_with_no_layer": -0.43}, "r2SCAN": {"vacuum_step_hafnia_less_silica_eV": -0.863, "slab_gap_eV": 4.274, "highest_filled_state_shares": {"Si": 0.0, "O": 0.95, "Hf": 0.05, "Ba": 0.0, "Al": 0.0}, "lowest_empty_state_shares": {"Si": 0.02, "O": 0.47, "Hf": 0.45, "Ba": 0.05, "Al": 0.01}, "threshold_shift_V": -0.763, "largest_force_left_eV_per_angstrom": 0.088, "dopants": {"Al": {"effective_coordination_number": 4.13, "oxygen_bond_angstrom": 1.775, "share_of_its_oxygens_on_Si": 0.29, "share_of_its_oxygens_on_Hf": 0.71}, "Ba": {"effective_coordination_number": 4.96, "oxygen_bond_angstrom": 2.743, "share_of_its_oxygens_on_Si": 0.68, "share_of_its_oxygens_on_Hf": 0.36}}, "Si_O_Si_bridges": 41, "oxygens_on_one_Si": 14, "O_O_bonds": 0}, "structure_from_the_learned_potentials": {"cell_angstrom": [10.5, 10.5, 29.0], "elements": "Si Si O O Si O O Si O Si Si Si O O O O Si Si O O O O Si O O O O O Si O Si O O O O O Si O Si O Si O O O O O O O O O Si O Si Si Si Si O Si O O O O O Si Si O O O O O O Si O O O O O O Hf O O O O O Hf O O Hf O Hf O O Hf O O O Hf Hf O Hf Hf O O Hf O O O O Hf Hf O Hf Hf Hf O O O O Hf O O O O O O O Hf O Hf Hf O O Hf O O O O Hf Hf Hf O Hf O O Ba O O Ba O Al O Al O O O O Ba Al Ba Al O O", "tags": "100111101110010111010010101001011010100111000111111010001110000100111010112212212112222221111121121222211212222121211112221111112122212121211122111111111111111111", "positions_angstrom": [[6.806, 3.732, 12.037], [10.06, 7.42, 6.282], [2.42, 7.739, 7.421], [3.349, 8.078, 9.762], [1.868, 0.998, 14.973], [0.95, 3.625, 9.606], [8.288, 0.525, 16.666], [6.4, 3.985, 6.829], [5.462, 9.422, 10.21], [2.323, 8.933, 12.97], [7.781, 3.073, 14.075], [7.18, 6.887, 5.976], [9.618, 8.591, 7.334], [3.729, 9.211, 12.156], [2.889, 2.609, 8.345], [0.679, 9.191, 9.447], [0.249, 5.044, 10.068], [7.901, 4.66, 9.515], [6.654, 5.325, 5.886], [1.047, 6.477, 9.934], [2.307, 5.9, 5.625], [6.117, 7.909, 5.246], [4.224, 5.318, 11.342], [0.992, 3.598, 6.819], [4.796, 6.866, 11.353], [8.722, 7.001, 5.417], [9.478, 7.803, 10.767], [6.251, 1.048, 8.393], [8.091, 9.01, 7.699], [5.393, 4.469, 12.123], [3.432, 8.661, 8.271], [1.872, 0.716, 10.632], [2.783, 0.531, 16.273], [0.709, 1.144, 8.266], [7.397, 3.483, 10.548], [4.889, 4.062, 7.398], [8.752, 6.532, 11.494], [2.571, 5.163, 8.1], [4.986, 8.916, 5.871], [1.169, 8.448, 11.916], [1.534, 0.069, 9.23], [9.999, 5.348, 11.57], [0.806, 8.001, 5.378], [0.138, 6.085, 7.043], [6.625, 2.439, 6.248], [10.154, 4.132, 16.398], [7.118, 0.738, 11.021], [8.212, 7.181, 12.851], [1.927, 10.322, 13.758], [7.574, 5.966, 10.495], [4.43, 8.398, 10.921], [2.778, 10.134, 8.264], [0.571, 7.96, 10.463], [1.266, 2.675, 8.154], [3.678, 4.028, 8.465], [6.469, 0.862, 6.768], [2.85, 4.972, 12.044], [8.349, 9.385, 16.57], [9.088, 2.131, 14.116], [7.447, 4.266, 8.028], [7.717, 10.283, 6.712], [4.834, 8.659, 7.477], [3.55, 8.438, 5.184], [6.632, 0.022, 9.71], [1.484, 5.181, 6.874], [7.299, 7.582, 7.462], [4.274, 4.465, 9.906], [7.833, 9.532, 9.186], [7.503, 3.365, 15.62], [5.354, 0.035, 5.843], [7.931, 4.382, 13.06], [2.321, 7.546, 5.806], [8.03, 2.575, 18.12], [0.01, 2.194, 18.02], [3.715, 4.191, 23.765], [6.16, 7.686, 23.813], [7.817, 0.58, 19.915], [6.48, 5.934, 22.0], [7.597, 0.686, 22.28], [2.418, 2.762, 17.93], [3.759, 5.93, 21.804], [2.635, 0.631, 20.093], [4.773, 10.423, 18.323], [9.014, 9.433, 21.804], [7.598, 4.185, 22.286], [8.968, 7.686, 23.761], [3.714, 0.686, 23.756], [2.348, 7.683, 22.282], [6.155, 0.681, 23.805], [0.96, 4.127, 18.073], [7.974, 4.154, 20.242], [10.46, 7.714, 19.878], [9.192, 9.295, 19.689], [4.408, 8.647, 16.071], [8.962, 0.688, 23.757], [8.007, 5.501, 18.064], [1.429, 7.4, 18.412], [10.262, 5.933, 23.39], [1.993, 7.048, 16.569], [2.349, 4.185, 22.287], [5.013, 9.431, 23.384], [6.479, 2.436, 21.998], [1.234, 9.434, 22.002], [5.765, 7.172, 16.874], [9.809, 6.391, 15.12], [6.159, 4.181, 23.816], [2.507, 7.697, 13.959], [9.007, 2.439, 21.804], [5.011, 5.932, 23.392], [2.345, 0.686, 22.285], [3.758, 2.442, 21.806], [9.143, 5.995, 19.701], [7.6, 7.683, 22.286], [3.705, 9.376, 19.662], [1.23, 5.933, 21.995], [4.535, 6.207, 15.537], [4.872, 7.748, 18.86], [7.918, 7.65, 20.13], [9.258, 2.249, 19.699], [8.966, 4.191, 23.762], [3.762, 9.431, 21.8], [1.228, 2.434, 21.995], [2.147, 9.357, 18.303], [5.263, 4.505, 20.212], [10.444, 0.464, 19.669], [2.374, 5.495, 18.813], [9.315, 2.248, 16.253], [5.497, 2.569, 18.169], [10.261, 9.433, 23.391], [4.155, 6.0, 19.621], [0.91, 7.681, 23.812], [0.904, 0.686, 23.814], [5.01, 2.434, 23.391], [5.278, 5.442, 17.869], [0.909, 4.182, 23.812], [10.44, 4.09, 19.758], [3.718, 7.684, 23.754], [1.644, 0.917, 18.377], [10.26, 2.434, 23.389], [6.548, 4.122, 18.776], [6.901, 9.011, 17.215], [6.541, 0.948, 17.851], [6.484, 9.432, 21.992], [9.008, 5.936, 21.804], [3.41, 2.046, 11.871], [9.439, 4.921, 9.148], [7.432, 6.6, 15.858], [1.09, 5.145, 13.91], [2.436, 2.362, 14.315], [4.361, 10.3, 16.562], [9.471, 8.937, 17.661], [3.28, 7.412, 15.489], [8.556, 8.988, 15.001], [0.42, 1.106, 15.666], [6.584, 2.443, 13.088], [5.603, 0.912, 16.079], [4.469, 3.435, 15.986], [8.437, 7.269, 14.573], [8.852, 10.377, 12.536], [9.113, 5.699, 16.61], [2.684, 7.632, 20.169], [10.384, 6.083, 17.956]]}, "structure_after_r2SCAN": {"cell_angstrom": [10.5, 10.5, 29.0], "elements": "Si Si O O Si O O Si O Si Si Si O O O O Si Si O O O O Si O O O O O Si O Si O O O O O Si O Si O Si O O O O O O O O O Si O Si Si Si Si O Si O O O O O Si Si O O O O O O Si O O O O O O Hf O O O O O Hf O O Hf O Hf O O Hf O O O Hf Hf O Hf Hf O O Hf O O O O Hf Hf O Hf Hf Hf O O O O Hf O O O O O O O Hf O Hf Hf O O Hf O O O O Hf Hf Hf O Hf O O Ba O O Ba O Al O Al O O O O Ba Al Ba Al O O", "tags": "100111101110010111010010101001011010100111000111111010001110000100111010112212212112222221111121121222211212222121211112221111112122212121211122111111111111111111", "positions_angstrom": [[6.998, 3.541, 12.056], [10.06, 7.42, 6.282], [2.42, 7.739, 7.421], [3.378, 7.986, 9.723], [2.182, 0.61, 14.925], [0.965, 3.587, 9.59], [8.612, -0.006, 16.556], [6.4, 3.985, 6.829], [5.54, 9.22, 10.047], [2.581, 8.602, 12.933], [7.981, 2.761, 14.079], [7.18, 6.887, 5.976], [9.618, 8.591, 7.334], [3.958, 8.985, 12.1], [2.889, 2.609, 8.345], [0.704, 9.206, 9.527], [0.287, 5.005, 10.016], [7.978, 4.589, 9.5], [6.654, 5.325, 5.886], [1.048, 6.449, 9.864], [2.307, 5.9, 5.625], [6.117, 7.909, 5.246], [4.395, 5.129, 11.33], [0.992, 3.598, 6.819], [4.945, 6.68, 11.224], [8.722, 7.001, 5.417], [9.557, 7.771, 10.882], [6.251, 1.048, 8.393], [8.091, 9.01, 7.699], [5.612, 4.319, 12.076], [3.432, 8.661, 8.271], [2.006, 0.736, 10.618], [3.02, 0.038, 16.244], [0.709, 1.144, 8.266], [7.599, 3.376, 10.55], [4.889, 4.062, 7.398], [8.848, 6.416, 11.476], [2.571, 5.163, 8.1], [4.986, 8.916, 5.871], [1.385, 8.238, 11.894], [1.555, 0.091, 9.254], [10.074, 5.252, 11.52], [0.806, 8.001, 5.378], [0.138, 6.085, 7.043], [6.625, 2.439, 6.248], [10.507, 3.591, 16.291], [6.796, 0.686, 11.055], [8.245, 6.894, 12.865], [2.268, 9.972, 13.733], [7.668, 5.901, 10.456], [4.553, 8.191, 10.807], [2.778, 10.134, 8.264], [0.648, 7.917, 10.48], [1.266, 2.675, 8.154], [3.678, 4.028, 8.465], [6.469, 0.862, 6.768], [3.05, 4.789, 12.067], [8.672, 8.859, 16.512], [9.183, 1.694, 14.029], [7.447, 4.266, 8.028], [7.717, 10.283, 6.712], [4.834, 8.659, 7.477], [3.55, 8.438, 5.184], [6.588, -0.029, 9.67], [1.484, 5.181, 6.874], [7.299, 7.582, 7.462], [4.373, 4.362, 9.873], [7.892, 9.588, 9.189], [7.791, 3.006, 15.643], [5.354, 0.035, 5.843], [8.172, 4.085, 13.091], [2.321, 7.546, 5.806], [8.375, 1.978, 18.033], [0.352, 1.595, 17.907], [4.134, 3.54, 23.68], [6.579, 7.034, 23.727], [8.204, -0.046, 19.817], [6.899, 5.282, 21.915], [8.016, 0.034, 22.195], [2.777, 2.17, 17.935], [4.178, 5.279, 21.719], [3.017, -0.0, 20.038], [5.078, 9.879, 18.227], [9.432, 8.782, 21.718], [8.016, 3.534, 22.201], [9.386, 7.035, 23.676], [4.133, 0.035, 23.67], [2.767, 7.032, 22.197], [6.574, 0.03, 23.72], [1.319, 3.528, 17.973], [8.354, 3.508, 20.151], [10.861, 7.113, 19.756], [9.575, 8.686, 19.611], [4.686, 8.151, 15.993], [9.38, 0.036, 23.672], [8.424, 4.879, 17.994], [1.823, 6.797, 18.289], [10.68, 5.282, 23.304], [2.327, 6.45, 16.412], [2.767, 3.534, 22.201], [5.432, 8.78, 23.299], [6.898, 1.784, 21.913], [1.652, 8.783, 21.917], [6.053, 6.673, 16.796], [10.061, 5.852, 15.003], [6.578, 3.529, 23.731], [2.819, 7.327, 13.85], [9.426, 1.788, 21.719], [5.43, 5.281, 23.307], [2.764, 0.034, 22.199], [4.177, 1.79, 21.72], [9.549, 5.384, 19.616], [8.019, 7.032, 22.2], [4.076, 8.764, 19.579], [1.648, 5.282, 21.91], [4.869, 5.723, 15.419], [5.239, 7.177, 18.766], [8.321, 7.022, 20.043], [9.611, 1.642, 19.602], [9.384, 3.54, 23.677], [4.18, 8.78, 21.714], [1.647, 1.783, 21.91], [2.523, 8.759, 18.211], [5.635, 3.9, 20.096], [10.826, -0.137, 19.596], [2.773, 4.896, 18.656], [9.598, 1.751, 16.172], [5.852, 2.009, 18.05], [10.679, 8.782, 23.306], [4.537, 5.394, 19.521], [1.329, 7.03, 23.727], [1.323, 0.034, 23.728], [5.429, 1.783, 23.306], [5.676, 4.9, 17.769], [1.327, 3.53, 23.727], [10.823, 3.494, 19.659], [4.136, 7.033, 23.669], [2.011, 0.325, 18.352], [10.678, 1.783, 23.304], [6.927, 3.539, 18.669], [7.218, 8.516, 17.164], [6.857, 0.366, 17.737], [6.903, 8.781, 21.907], [9.426, 5.284, 21.718], [3.899, 1.543, 11.884], [9.492, 4.88, 9.074], [7.752, 6.114, 15.867], [1.362, 4.609, 13.872], [2.831, 1.967, 14.335], [4.616, 9.801, 16.481], [9.805, 8.387, 17.57], [3.598, 6.916, 15.348], [8.85, 8.484, 14.946], [0.679, 0.74, 15.444], [6.695, 2.262, 13.124], [5.897, 0.357, 15.956], [4.787, 2.975, 15.939], [8.69, 6.775, 14.539], [8.548, 10.02, 12.618], [9.458, 5.149, 16.526], [3.077, 7.005, 20.07], [10.77, 5.504, 17.846]]}, "run_times": ["melt and quench of 2 cells with the learned potential PET-MAD, 64 runs (162 atoms): 2,515 to 5,271 s each on 4 vCPUs (AMD EPYC, Intel Xeon).", "r²SCAN relaxation, 128 runs (162 atoms): 84 to 915 s each on 16 vCPUs (AMD EPYC, Intel Xeon).", "HSE06 single point, 4 runs (162 atoms): 379 to 1,149 s each on 16 vCPUs (AMD EPYC, Intel Xeon)."]}